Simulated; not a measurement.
{"formula": "Sr4Mn3Ge3O15", "space_group": "P6_3/m", "property": "surface energy and work function", "of": {"face": "(0 0 0 1)", "terminations": ["MnO2 (out of Mn3O6), with Sr4Ge3O9 at 1.52 Å beneath it as cut", "Mn2O4 (out of Mn3O6), with Sr4Ge3O9 at 1.52 Å beneath it as cut"]}, "method": {"name": "r²SCAN on a slab", "program": "dft", "known_error": "In our r²SCAN tests on four faces of Fe and Ni, work functions were 0.25 to 1.0 eV too low, and Fe's mean surface energy matched measurement; other magnets' are untested."}, "notes": ["The slab was started in the crystal's magnetic order, and no other was tried at the face.", "The surface stress is rough: in our test on one face of a metal, it went from 0.8 to 1.9 N/m with the mesh and the thickness.", "The moments are sizes, for each element's outermost atoms, however deep those lie. Each is within a sphere whose radius is about 0.4 of its atom's shortest bond, so a change in that bond at the face changes the value by that alone.", "The cut shares one plane's atoms unevenly between the two sides, and a face that ends in a whole plane can have very different values.", "The cut breaks 10.9 Sr–O (2.55 to 3.07 Å), 5.5 Mn–O (1.90 to 2.08 Å) and 2.7 Ge–O (1.75 Å) bonds per nm², for the two new faces together.", "The slab's two sides differ, so its energy and stress are their means, and any pair of numbers is in the order of the terminations.", "The slab's atoms weren't shaken in DFT, so any distortion that orders the orbitals at the face may have been missed. In our tests with a U on six faces whose ions have a choice of orbitals, shaking lowered two surface energies, by 12 and 23%.", "The slab is bare and stoichiometric. A learned potential (PET-OMat) chose its cut and starting positions, from which r²SCAN relaxed it, with its middle held. A reconstruction may have been missed, and no other thickness was tried.", "The remaining notes are on the crystal's structure and ground state.", "Without a U, r²SCAN can turn an insulating oxide or halide with moments into a metal.", "r²SCAN can give a metal moments that are too large, or that the real one lacks, and can choose the wrong order."], "caution": "Some of these results are doubtful; see the notes after them.", "values": {"mean_surface_energy_J_per_m2": 1.07, "work_function_eV": [4.71, 5.08], "mean_tensile_surface_stress_averaged_over_directions_N_per_m": 1.3, "outer_atoms_move_out_from_slab_middle_A": [{"O": -0.07, "Mn": -0.28}, {"O": {"least": -0.15, "greatest": -0.01}, "Mn": -0.29}], "moment_within_spheres_of_topmost_atoms_μB": [{"Mn": 3.05}, {"Mn": 3.02}], "their_moment_within_spheres_in_the_crystal_μB": [{"Mn": 3.08}, {"Mn": 3.08}]}, "structure": {"cell": {"a": 11.273, "c": 6.064}, "sites": [["Sr", "2c", "1/3", "2/3", 0.25], ["Sr", "6h", 0.1147, 0.2782, 0.25], ["Mn", "6g", 0.5, 0, 0], ["Ge", "6h", 0.4081, 0.2225, 0.25], ["O", "6h", 0.0723, 0.6168, 0.25], ["O", "6h", 0.2274, 0.1376, 0.25], ["O", "6h", 0.434, 0.0799, 0.25], ["O", "12i", 0.1615, 0.4761, 0.5057]], "relaxed_in": "r²SCAN", "starting_structure": "a measured one from the Crystallography Open Database", "slab": {"atoms": 100, "thickness_A": 12.1, "surface_cell": {"a": 11.27, "b": 11.27, "gamma": 120.0}}}, "ground_state": {"method": "r²SCAN", "program": "dft", "energy_above_hull_meV_per_atom": 0, "magnetic_order": "ferromagnetic"}, "notes_on_the_results": {"notes": ["Relaxing forms new Ge–O bonds of 1.82 Å in place of severed ones.", "It moves O atoms by up to 1.5 Å, so the values are of a face that has rearranged, and may no longer end as it was cut.", "In r²SCAN+U (U = 1.7 eV on Mn) the crystal is a metal. Here it's relaxed and cut without the U, which our slabs keep only for closed shells, or for magnets with a clear gap. The slab's d or f electrons may still have settled in other orbitals than the crystal's, which isn't checked directly.", "Another cut of this face gives 1.15 J/m², as the mean of its two sides.", "The remaining notes are on the crystal's structure and ground state.", "The ground state's Fermi level lies about 0.5 eV above a gap of about 0.9 eV, with 4 electrons between them for every 50 atoms, and about 0.3 eV below a gap of about 0.7 eV, with 2 holes between them for every 50 atoms."]}, "run_times": {"this_property": ["The learned potential PET-OMat, first guess at the structure, which DFT may not use (50 atoms): 13 s on 4 vCPUs (AMD EPYC).", "The learned potential PET-OMat, screening and relaxations of candidate slabs, 6 runs: from 9 s (at most 96 atoms) to 11 min (at most 161 atoms, 8 faces) on 16 vCPUs (AMD EPYC), summing to 19 min.", "r²SCAN relaxation in a fixed cell, 5 runs (100 atoms, spin-polarised, cell with vacuum): from 6.0 min (16 k-points, 11 steps) to 17 min (16 k-points, 10 steps) on 16 vCPUs (AMD EPYC), summing to 55 min.", "r²SCAN single point, 8 runs (spin-polarised): from 48 s (50 atoms, 275 k-points) to 10 min (100 atoms, 25 k-points, cell with vacuum) on 16 vCPUs (AMD EPYC), summing to 41 min.", "Together these used 31 vCPU-hours.", "These runs were for 5 cuts of its faces together."]}}